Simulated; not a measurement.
{"formula": "EuY4S5", "space_group": "R-3m", "property": "relaxed structure and formation energy", "method": {"name": "r²SCAN", "program": "dft", "known_error": "On compounds other than oxides and halides in our tests, it missed measured formation enthalpies by 0.06 eV per atom and volumes by 1.6% on average. Its competing phases and elements may have used any of our builds. Put on one zero, their energies agreed within 0.13 meV per atom in nine of ten, but about one magnetic run in fifty ended in another state."}, "notes": ["A learned potential took the relaxation's first steps, and DFT finished it. No distortion of lower symmetry was looked for, except any that an order of spins or orbitals brings, so the crystal may be unstable against one.", "The hull is built from a list of measured and predicted phases of these elements, in the same method. Most of those were relaxed by a learned potential and then loosely by DFT, which in a few left the potential's cell as it was.", "In our tests the cohesive energies of 22 transition metals missed by 0.4 eV per atom on average, and a compound carries its elements' errors in proportion.", "The states at the Fermi level are averaged over about 0.1 eV.", "A label such as Y1 counts that element's sites, in the structure's order.", "Our list of phases has no other structure of this formula, so none was compared.", "r²SCAN puts Eu's filled 4f levels too high, which narrows the gap of a compound of divalent Eu or closes it, and its volume can be 5% too small.", "r²SCAN can choose the wrong magnetic order in a metal."], "caution": "Some of these results are doubtful; see the notes after them.", "structure": {"cell": {"a": 3.944, "c": 48.455}, "sites": [["Eu", "3a", 0, 0, 0], ["Y", "6c", 0, 0, 0.1994], ["Y", "6c", 0, 0, 0.4024], ["S", "3b", 0, 0, 0.5], ["S", "6c", 0, 0, 0.1014], ["S", "6c", 0, 0, 0.2969]], "relaxed_in": "r²SCAN", "before_relaxation": {"source": "a guess, made by putting other elements into another crystal's structure, and relaxing or resizing it with learned potentials", "space_group": "R-3m", "cell": {"a": 3.96, "c": 48.049}, "sites": [["Eu", "3a", 0, 0, 0], ["Y", "6c", 0, 0, 0.2001], ["Y", "6c", 0, 0, 0.403], ["S", "3b", 0, 0, 0.5], ["S", "6c", 0, 0, 0.1015], ["S", "6c", 0, 0, 0.297]]}}, "values": {"formation_energy_eV_per_atom": -2.31, "energy_above_hull_meV_per_atom": 0, "cohesive_energy_eV_per_atom": 5.65, "band_gap_eV": 0.0, "states_at_fermi_level_per_eV_per_atom": 0.4, "unenhanced_sommerfeld_coefficient_mJ_per_K2_per_mol_of_atoms": 0.95, "density_g_per_cm3": 5.1, "volume_Å3_per_atom": 21.76, "magnetic_order": "antiferromagnetic", "kind_of_order_is_decided_in_this_method": false, "net_moment_μB_per_formula_unit": 0.0, "dimensions_of_bonding": 3, "is_polar": false, "nearest_neighbours_Å": {"Y–S": 2.76, "Eu–S": 2.88}, "neighbours": {"Eu": "6 S at 2.88 Å [EuS₆ octahedron, angles 86 to 94°]", "Y1": "6 S (3 at 2.77 and 3 at 2.78 Å) [YS₆ octahedron]", "Y2": "6 S (3 at 2.76 and 3 at 2.77 Å) [YS₆ octahedron]", "S1": "6 Y at 2.78 Å", "S2": "6 Y (3 at 2.76 and 3 at 2.77 Å)", "S3": "3 Y at 2.77 Å and 3 Eu at 2.88 Å"}, "shortest_distances_of_other_pairs_Å": {"Y–Y": 3.88, "Eu–Eu": 3.94}, "lowest_mixture_of_other_formulas": [{"formula": "YS", "space_group": "Fm-3m", "share_of_atoms": 0.6, "formation_energy_eV_per_atom": -2.264, "structure_is_from": "the Materials Project"}, {"formula": "EuYS2", "space_group": "R-3m", "share_of_atoms": 0.4, "formation_energy_eV_per_atom": -2.38, "structure_is_by_analogy": true}], "energy_above_that_mixture_meV_per_atom": 0}, "notes_on_the_results": {"notes": ["Through its 6 S, Eu shares edges with 6 Eu and 6 Y, and corners with 6 Y. Through its 6 S, Y1 shares edges with 12 Y, and corners with 6 Y (Y–S–Y 180°). Through its 6 S, Y2 shares edges with 3 Eu and 9 Y, and corners with 3 Eu and 3 Y (Y–S–Y 180°).", "The formation energy is relative to distorted bcc Eu (antiferromagnetic in r²SCAN), hcp Y (ferromagnetic in r²SCAN, unlike the real metal; the moments lower that metal by about 40 meV per Y atom) and orthorhombic S₈.", "The relaxed crystal is itself among the listed phases, one built by analogy with a form of Sm₄EuS₅.", "The magnetic order is undecided, since the lowest states are too close to rank with confidence."]}, "run_times": {"relaxation_and_ground_state": ["The learned potential PET-OMat, first guess at the structure, which DFT may not use (10 atoms): 11 s on 4 vCPUs (AMD EPYC).", "r²SCAN single point, 7 runs (spin-polarised): from 10 s (10 atoms, 64 k-points, light settings) to 27 s (10 atoms, 196 k-points, light settings) on 4 vCPUs (Intel Xeon), summing to 1.9 min.", "r²SCAN single point, 14 runs (spin-polarised): from 10 s (20 atoms, 49 k-points, light settings) to 2.0 min (40 atoms, 128 k-points, light settings) on 16 vCPUs (Intel Xeon), summing to 6.5 min.", "r²SCAN relaxation (10 atoms, 200 k-points, spin-polarised, 5 steps): 14 s on 16 vCPUs (Intel Xeon).", "r²SCAN single point with band energies (20 atoms, 256 k-points, bands at 83 k-points, spin-polarised): 49 s on 16 vCPUs (Intel Xeon).", "Together these used 2.1 vCPU-hours."]}}